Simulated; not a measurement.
{"formula": "SrBePaN3", "space_group": "P2_1/m", "property": "Bader charges", "method": {"name": "r²SCAN, with Bader's analysis of the density", "program": "our DFT code", "known_error": "In our tests on over 100 crystals, our DFT code's and VASP's mean charges of an element differed by 0.01 e in the median, and by about 0.3 e at most, in perchlorates, where our DFT code's match a calculation with all the electrons."}, "notes": ["Sites are numbered by element in the order of the structure's list, and are given only where an element's atoms differ by 0.05 e or more.", "A Bader charge is not an oxidation state: in a salt it's usually smaller, and in an alloy it also counts how the atoms share the space.", "Our own script averages the atoms' charges, and gives any maximum of the density on a bond between two like atoms of a non-metal or metalloid to those atoms.", "The values leave out spin–orbit coupling.", "The remaining notes are on the crystal's structure and ground state.", "Few compounds of Pa have been made, so a missing competing phase is likelier than usual.", "The gap in r²SCAN is typically 20 to 30% too narrow, by our tests.", "With spin–orbit coupling a gap in r²SCAN is usually too narrow, so it needn't be nearer the real one than the gap without."], "structure": {"cell": {"a": 7.098, "b": 3.468, "c": 7.391, "beta": 102.24}, "sites": [["Sr", "2e", 0.226, 0.25, 0.1798], ["Be", "2e", 0.5986, 0.25, 0.0671], ["Pa", "2e", 0.1821, 0.25, 0.6645], ["N", "2e", 0.4808, 0.25, 0.847], ["N", "2e", 0.8415, 0.25, 0.1386], ["N", "2e", 0.853, 0.25, 0.5498]], "relaxed_in": "r²SCAN", "starting_structure": "a calculated one from the Alexandria database"}, "values": {"mean_charges_e": {"Sr": 1.51, "Be": 1.7, "Pa": 2.53, "N": -1.91}, "charges_of_unlike_sites_e": {"N1": -2.16, "N2": -1.91, "N3": -1.67}, "mean_basin_volumes_Å3": {"Sr": 17.8, "Be": 1.6, "Pa": 17.4, "N": 17.4}}, "ground_state": {"method": "r²SCAN", "program": "our DFT code", "energy_above_hull_meV_per_atom": 46, "magnetic_order": "none"}, "run_times": {"this_property": ["Our DFT code, r²SCAN single point with Bader charges (12 atoms, 210 k-points): 73 s on 4 vCPUs (Intel Xeon)."]}}